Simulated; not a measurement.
{"reaction": "Ge(NMe2)3(OiPr) → Ge(NMe2)3 + OiPr", "what": "Loss of OiPr from tris(dimethylamino)(isopropoxy)germane as a radical, in the gas", "ligands": {"NMe2": "dimethylamido", "OiPr": "isopropoxo"}, "about": "Each species is calculated as one uncharged molecule in vacuum, in its lowest form found, whatever its form in a real solid, liquid or vapour. Molecules are chosen to fill series, and some have never been made.", "series": ["Loss of OiPr from M(NMe2)3(OiPr) as a radical, in the gas", "Loss of X from Ge(NMe2)3X as a radical, in the gas", "Loss of OiPr from Ge(OiPr)Z3 as a radical, in the gas", "Loss of OiPr from Ge(OiPr)ₙ(NMe2)₄₋ₙ as a radical, in the gas"], "method": {"program": "The DFT code, in Gaussian basis sets, with all electrons and scalar relativity (X2C).", "structures": "Shapes, conformers and spins were searched with the learned potential OrbMol-v2. The lowest few of each spin were then relaxed in PBE0-D3(BJ), which also gave the harmonic vibrations. That used x2c-TZVPPall on C and H, and the energies' basis on other atoms.", "energies": "Single points on those structures, each with a search for lower electronic states, in x2c-TZVPPall (quadruple zeta from K on) with added diffuse functions, and with no counterpoise correction. Open shells are unrestricted, and so is a singlet where that lowers it. Each species has the spin that is lowest in ωB97M-V, which is the main method. ωB97M(2) is a double hybrid.", "CCSD(T)": "On restricted Hartree–Fock orbitals, in x2c-TZVPPall, plus MP2's change on going to x2c-QZVPPall with added diffuse functions. Hf to Hg instead have cc-pwCVTZ-PP and cc-pwCVQZ-PP, with core potentials. The valence is correlated, with any shells just under it, and the rest is frozen. It isn't extrapolated to a complete basis.", "thermal_terms": "An ideal gas at 1 bar, of rigid rotors with PBE0-D3(BJ)'s unscaled harmonic vibrations. The entropy of modes under about 100 cm⁻¹ is damped by Grimme's formula. Only one conformer counts, so entropies and free energies of floppy molecules are rough. All the methods share these terms, and the spin–orbit shift.", "charges_and_bond_orders": "Intrinsic charges and spin populations come from the DFT code's own form of intrinsic atomic orbitals, and bond orders are Wiberg–Mayer indices in similar orbitals.", "spin_orbit_coupling": "Only degenerate radicals' first-order lowering is counted, from their PBE0 orbitals, or for a free atom from the DFT code's built-in PBE atom."}, "check_against_measurements": "This reaction counts as unchecked, as the check had too few cases like it. On 36 measured main-group bond enthalpies (nearly all to H, halogens or alkyls, and none of them to Ga or In), ωB97M-V is off by a mean of 10 kJ/mol (3.1%), and passes the marks that were set beforehand.", "check_of_the_search": "Of 139 random reactions that were searched again, with 2.5 times the effort and other random starts, 0 of 263 species and 2 of 32 saddles came out over 4 kJ/mol lower. The largest fall in a barrier was 41 kJ/mol (13%). The reaction enthalpies moved by a mean of 0.1 kJ/mol (0.04%). That leaves out 1 whose repeat hadn't ended.", "products_less_reactants": {"enthalpy_at_298_K_kJ_per_mol": {"ωB97M-V": 383.8, "PBE0-D3(BJ)": 359.2, "r²SCAN-D4": 342.0, "ωB97M(2)": 392.7, "CCSD(T)": 397.6}, "agreement": "The 5 values agree on its sign. They span 56 kJ/mol, or 14% of ωB97M-V's.", "its_parts_kJ_per_mol": {"ωB97M-V electronic energy": 397.4, "spin–orbit shift": 0.0, "PBE0-D3(BJ) zero-point energy": -14.8, "heating to 298 K": 1.1}, "PBE0-D3(BJ)_entropy_at_298_K_J_per_mol_K": 195, "ωB97M-V_Gibbs_energy_at_1_bar_kJ_per_mol": {"298 K": 326, "500 K": 284, "700 K": 242}, "D3(BJ)_dispersion's_part_of_PBE0's_value_kJ_per_mol": 22.8}, "the_broken_bond_in_PBE0-D3(BJ)": {"ligand": "OiPr", "distances_Å": {"Ge–O": 1.774}, "bond_order": 0.75, "relaxed_force_constant_N_per_m": 364, "ligand's_intrinsic_charge_e": -0.43, "ligand's_Bader_charge_e": -0.65, "electronic_energy_to_part_the_unrelaxed_fragments_kJ_per_mol": 401, "their_relaxation_afterwards_kJ_per_mol": {"the rest": -23, "the ligand": -6}}, "ceilings_on_the_rate": {"method": "A rough ceiling, as no path was searched: the equilibrium constant, times the rate at which the two products would rejoin if every collision of hard spheres 5 Å across did so, and at most kT/h. A barrier to rejoining, a change of spin or the need to line up makes the real rate lower, perhaps by powers of ten. It's the forward rate alone, in the high-pressure limit, so a small molecule at a reactor's pressure can be far slower, and a surface far faster. The rates aren't checked against measurements, and an error of 10 kJ/mol changes one 8-fold at 300 °C. The methods share their entropies, whose error can be tenfold too, and isn't in the spread.", "200 °C": {"log10_of_the_rate_per_s": {"ωB97M-V": -22.2, "PBE0-D3(BJ)": -19.5, "r²SCAN-D4": -17.6, "ωB97M(2)": -23.2, "CCSD(T)": -23.7}, "spread_across_methods_in_powers_of_ten": 6.1, "in_ωB97M-V": {"set_by": "the products' parting", "ΔH_kJ_per_mol": 383, "log10_of_the_prefactor_of_exp(−ΔH/RT)_per_s": 20.0}}, "300 °C": {"log10_of_the_rate_per_s": {"ωB97M-V": -14.8, "PBE0-D3(BJ)": -12.5, "r²SCAN-D4": -11.0, "ωB97M(2)": -15.6, "CCSD(T)": -16.0}, "spread_across_methods_in_powers_of_ten": 5.1, "in_ωB97M-V": {"set_by": "the products' parting", "ΔH_kJ_per_mol": 382, "log10_of_the_prefactor_of_exp(−ΔH/RT)_per_s": 20.0}}, "400 °C": {"log10_of_the_rate_per_s": {"ωB97M-V": -9.6, "PBE0-D3(BJ)": -7.7, "r²SCAN-D4": -6.3, "ωB97M(2)": -10.3, "CCSD(T)": -10.6}, "spread_across_methods_in_powers_of_ten": 4.3, "in_ωB97M-V": {"set_by": "the products' parting", "ΔH_kJ_per_mol": 381, "log10_of_the_prefactor_of_exp(−ΔH/RT)_per_s": 20.0}}}, "species": [{"species": "Ge(NMe2)3(OiPr)", "name": "tris(dimethylamino)(isopropoxy)germane", "formula": "C9H25GeN3O", "spin": "singlet", "starts_relaxed": {"by the learned potential": 40, "by DFT, until clearly higher": 2}, "in_PBE0-D3(BJ)": {"bonds_to_the_centre": [{"ligand": "NMe2", "count": 2, "distances_Å": {"Ge–N": 1.827}, "bond_order": 0.81, "relaxed_force_constant_N_per_m": 316, "ligand's_intrinsic_charge_e": -0.33}, {"ligand": "NMe2", "count": 1, "distances_Å": {"Ge–N": 1.811}, "bond_order": 0.86, "relaxed_force_constant_N_per_m": 358, "ligand's_intrinsic_charge_e": -0.31}, {"ligand": "OiPr", "count": 1, "distances_Å": {"Ge–O": 1.774}, "bond_order": 0.75, "relaxed_force_constant_N_per_m": 364, "ligand's_intrinsic_charge_e": -0.43}], "angles_degrees": {"N–Ge–N": [105, 107, 120], "N–Ge–O": [103, 106, 118]}, "centre's_charge_e": {"intrinsic": 1.39, "Bader": 2.27}, "dipole_moment_D": 0.95, "highest_filled_level_eV": -5.83, "orbital_gap_eV": 5.59, "zero_point_energy_kJ_per_mol": 907.6, "entropy_at_298_K_J_per_mol_K": 613, "strongest_harmonic_infrared_bands_[cm⁻¹,km/mol]": [[999, 354], [1158, 115], [1246, 155], [2967, 531], [3019, 241]], "atoms_Å": "Ge 0.000 0.000 0.000; C 2.363 1.108 1.076; N 0.930 1.011 1.205; C 0.328 2.220 1.709; H 2.827 1.258 2.059; H 2.677 1.947 0.436; H 2.774 0.191 0.651; H -0.757 2.118 1.746; H 0.565 3.102 1.094; H 0.683 2.427 2.726; C 0.572 -2.565 -1.045; N 0.834 -1.607 -0.002; C 1.354 -2.190 1.208; H 0.151 -2.067 -1.919; H -0.134 -3.347 -0.726; H 1.499 -3.068 -1.350; H 2.331 -2.655 1.027; H 1.478 -1.427 1.976; H 0.692 -2.972 1.611; C -1.170 1.426 -2.143; N -0.119 0.524 -1.737; C 1.117 0.723 -2.453; H -1.407 1.270 -3.202; H -2.072 1.239 -1.563; H -0.894 2.486 -2.023; H 0.962 0.557 -3.526; H 1.873 0.013 -2.115; H 1.526 1.739 -2.335; C -2.422 -2.012 1.536; C -2.055 -0.558 1.764; C -3.211 0.228 2.347; O -1.690 0.052 0.535; H -1.584 -2.562 1.105; H -2.703 -2.496 2.475; H -3.265 -2.078 0.846; H -1.211 -0.510 2.467; H -3.533 -0.201 3.298; H -4.056 0.212 1.655; H -2.927 1.268 2.515"}}, {"species": "Ge(NMe2)3", "name": "tris(dimethylamido)germanium", "formula": "C6H18GeN3", "spin": "doublet", "⟨S²⟩_in_ωB97M-V": 0.757, "starts_relaxed": {"by the learned potential": 32, "by DFT, until clearly higher": 1}, "in_PBE0-D3(BJ)": {"bonds_to_the_centre": [{"ligand": "NMe2", "count": 3, "distances_Å": {"Ge–N": 1.858}, "bond_order": 0.9, "relaxed_force_constant_N_per_m": 247, "ligand's_intrinsic_charge_e": -0.27}], "angles_degrees": {"N–Ge–N": [105]}, "centre's_charge_e": {"intrinsic": 0.8, "Bader": 1.46}, "centre's_intrinsic_spin_population": 0.47, "dipole_moment_D": 0.06, "highest_filled_level_eV": -4.84, "orbital_gap_eV": 2.62, "zero_point_energy_kJ_per_mol": 644.9, "entropy_at_298_K_J_per_mol_K": 507, "strongest_harmonic_infrared_bands_[cm⁻¹,km/mol]": [[984, 304], [1237, 130], [2961, 371], [2970, 409], [3021, 236]], "atoms_Å": "Ge 0.000 0.000 0.000; C 1.467 -2.336 -0.831; N 0.511 -1.324 -1.198; C 0.576 -0.965 -2.593; H 2.510 -2.037 -1.021; H 1.364 -2.580 0.226; H 1.283 -3.248 -1.414; H -0.145 -0.178 -2.822; H 0.332 -1.833 -3.218; H 1.570 -0.608 -2.901; C -0.430 -0.677 2.765; N 0.504 -0.639 1.670; C 1.859 -0.383 2.091; H -0.461 0.261 3.341; H -0.145 -1.473 3.465; H -1.431 -0.890 2.394; H 2.211 -1.192 2.743; H 2.529 -0.337 1.229; H 1.967 0.559 2.649; C -2.592 -0.682 -1.055; N -1.858 -0.044 0.007; C -2.542 1.098 0.559; H -2.039 -1.545 -1.424; H -2.801 -0.011 -1.902; H -3.561 -1.031 -0.676; H -1.939 1.569 1.339; H -3.490 0.787 1.014; H -2.775 1.867 -0.192"}}, {"species": "OiPr", "name": "isopropoxyl radical", "formula": "C3H7O", "smiles": "CC(C)[O]", "spin": "doublet", "⟨S²⟩_in_ωB97M-V": 0.754}], "run_times": ["search over shapes, conformers and spins, with the learned potential OrbMol-v2, 3 runs (11 to 39 atoms): 14 to 712 s each on 4 vCPUs (AMD EPYC).", "PBE0-D3(BJ) relaxations and vibrations, in the DFT code, 2 runs (28 to 39 atoms): 199 to 708 s each on 16 vCPUs (AMD EPYC, Intel Xeon).", "single points in four functionals, with PBE0's charges and bond orders, in the DFT code, 2 runs (28 to 39 atoms): 60 to 270 s each on 16 vCPUs (AMD EPYC).", "PBE0-D3(BJ) relaxations and vibrations, in the DFT code (11 atoms): 35 s on 4 vCPUs (AMD EPYC).", "single points in four functionals, with PBE0's charges and bond orders, in the DFT code (11 atoms): 49 s on 4 vCPUs (AMD EPYC).", "CCSD(T) in a triple-zeta basis, and MP2 in a quadruple-zeta one, in the DFT code, 2 runs (28 to 39 atoms): 80 to 86 s each on one H200.", "CCSD(T) in a triple-zeta basis, and MP2 in a quadruple-zeta one, in the DFT code (11 atoms): 95 s on 8 vCPUs (AMD EPYC).", "PBE0-D3(BJ) single points of the two unrelaxed fragments, in the DFT code (28 atoms): 19 s on 16 vCPUs (AMD EPYC)."]}